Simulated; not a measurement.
{"formula": "K2ZrSe3", "space_group": "Cmcm", "property": "relaxed structure and formation energy", "method": {"name": "r²SCAN+rVV10", "program": "dft"}, "notes": ["A learned potential took the relaxation's first steps, and DFT finished it. No distortion of lower symmetry was looked for, except any that an order of spins or orbitals brings, so the crystal may be unstable against one.", "The hull is built from a list of measured and predicted phases of these elements, in the same method. Most of those were relaxed by a learned potential and then loosely by DFT, which in a few left the potential's cell as it was.", "In our tests the cohesive energies of 22 transition metals missed by 0.4 eV per atom on average, and a compound carries its elements' errors in proportion.", "A label such as Se1 counts that element's sites, in the structure's order.", "The formation energy is relative to bcc K, ω-Zr (lower in r²SCAN+rVV10 than its usual form) and trigonal Se.", "The gap in r²SCAN+rVV10 is typically 20 to 30% too narrow, by our tests."], "structure": {"cell": {"a": 12.277, "b": 8.726, "c": 7.121}, "sites": [["K", "8g", 0.1615, 0.1699, 0.25], ["Zr", "4c", 0, 0.5891, 0.25], ["Se", "4c", 0, 0.8705, 0.25], ["Se", "8e", 0.3521, 0, 0]], "relaxed_in": "r²SCAN+rVV10", "before_relaxation": {"source": "a calculated one from the Alexandria database", "space_group": "Cmcm", "cell": {"a": 12.683, "b": 8.787, "c": 7.21}, "sites": [["K", "8g", 0.1634, 0.1678, 0.25], ["Zr", "4c", 0, 0.5892, 0.25], ["Se", "4c", 0, 0.8708, 0.25], ["Se", "8e", 0.3558, 0, 0]]}}, "values": {"formation_energy_eV_per_atom": -1.561, "energy_above_hull_meV_per_atom": 29, "cohesive_energy_eV_per_atom": 4.22, "band_gap_eV": 1.48, "gap_is_direct": true, "least_direct_gap_eV": 1.48, "density_g_per_cm3": 3.54, "volume_Å3_per_atom": 31.79, "magnetic_order": "none", "dimensions_of_bonding": 3, "is_polar": false, "nearest_neighbours_Å": {"Zr–Se": 2.46, "K–Se": 3.28}, "neighbours": {"K": "7 Se (5 at 3.28 to 3.39 and 2 at 4.09 Å) and 1 K at 3.97 Å [1 more Se at 4.51 Å]", "Zr": "5 Se (1 at 2.46 and 4 at 2.66 Å) [ZrSe₅ square pyramid]", "Se1": "1 Zr at 2.46 Å and 6 K (2 at 3.28 and 4 at 4.09 Å)", "Se2": "2 Zr at 2.66 Å (94° apart) and 4 K (2 at 3.29 and 2 at 3.39 Å)"}, "shortest_distances_of_other_pairs_Å": {"Zr–Zr": 3.89}, "lowest_mixture_of_other_formulas": [{"formula": "K4ZrSe4", "space_group": "P-1", "share_of_atoms": 0.562, "formation_energy_eV_per_atom": -1.508, "structure_is_by_analogy": true}, {"formula": "KZr2Se4", "space_group": "P2_1/m", "share_of_atoms": 0.292, "formation_energy_eV_per_atom": -1.635, "structure_is_from": "our own calculations"}, {"formula": "K2ZrSe4", "space_group": "Pbca", "share_of_atoms": 0.146, "formation_energy_eV_per_atom": -1.387, "structure_is_by_analogy": true}], "energy_above_that_mixture_meV_per_atom": -34}, "notes_on_the_results": {"notes": ["Through its 5 Se, Zr shares edges with 2 Zr. That count leaves out K.", "The crystal lies 29 meV per atom above another structure of this formula, one built by analogy with a form of Na₂ZrSe₃, in space group C2/m. That structure has a formation energy of −1.590 eV per atom and 28.1 Å³ per atom, and is listed with 12 atoms in its primitive cell. On its own mesh of k-points, that structure's gap is 2.0 eV in r²SCAN+rVV10.", "The relaxed crystal is itself among the listed phases, one built by analogy with a form of Cs₂ZrSe₃.", "No moments survive from a start with parallel spins.", "The band gap is direct, at the zone-boundary point k = (1, 0, 0). Here k is in the reciprocal axes of the conventional cell."], "on_the_method": {"known_error": "On compounds with a large volume per atom in our tests, it missed measured formation enthalpies by 0.06 eV per atom and volumes by 1.7% on average. Its competing phases and elements may have used any of our builds. Put on one zero, their energies agreed within 0.13 meV per atom in nine of ten, but about one magnetic run in fifty ended in another state."}}, "run_times": {"relaxation_and_ground_state": ["The learned potential PET-MAD, first guess at the structure, which DFT may not use (12 atoms): 10 s on 4 vCPUs (Intel Xeon).", "r²SCAN+rVV10 single point, 2 runs (12 atoms): 22 s (36 k-points, spin-polarised) and 22 s (120 k-points) on 4 vCPUs (Intel Xeon).", "r²SCAN+rVV10 relaxation (12 atoms, 36 k-points, 6 steps): 10 s on 16 vCPUs (Intel Xeon).", "r²SCAN+rVV10 single point with band energies (12 atoms, 36 k-points, bands at 58 k-points): 26 s on 16 vCPUs (Intel Xeon).", "r²SCAN+rVV10 single point with band energies (12 atoms, 36 k-points, bands at 4 k-points): 12 s on 4 vCPUs (Intel Xeon).", "Together these used 14 vCPU-minutes."]}}